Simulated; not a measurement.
{"formula": "C10H18CaCl2F2N2O4", "space_group": "P2_1", "property": "band gap", "method": {"name": "HSE06, without phonons or spin–orbit coupling, but for the values that name the coupling", "program": "dft"}, "caution": "The crystal's structure or ground state is in some doubt; see the notes after the results.", "values": {"band_gap_eV": 6.25, "gap_type": "direct", "valence_top_at": "Γ", "conduction_bottom_at": "Γ", "least_direct_gap_eV": 6.25, "band_gap_with_spin_orbit_eV": 6.25}, "structure": {"cell": {"a": 5.842, "b": 8.927, "c": 16.138, "beta": 97.94}, "sites": [["Ca", "2a", 0.0452, -0.0089, 0.1165], ["C", "2a", 0.0167, 0.4752, 0.5716], ["C", "2a", 0.1121, 0.9946, 0.5015], ["C", "2a", 0.1781, 0.6834, 0.6664], ["C", "2a", 0.2492, 0.8151, 0.8377], ["C", "2a", 0.2267, 0.5656, 0.601], ["C", "2a", 0.3113, 0.4531, 0.3099], ["C", "2a", 0.4432, 0.8133, 0.7829], ["C", "2a", 0.4898, 0.9625, 0.7417], ["C", "2a", 0.4276, 0.4741, 0.6473], ["C", "2a", 0.4647, 0.0758, 0.2837], ["O", "2a", 0.1716, 0.6941, 0.8599], ["O", "2a", 0.2782, 0.0543, 0.2387], ["O", "2a", 0.2949, 0.1175, 0.038], ["O", "2a", 0.3048, 0.8039, 0.0885], ["N", "2a", 0.1711, 0.9456, 0.8602], ["N", "2a", 0.3965, 0.6941, 0.7217], ["H", "2a", -0.0401, 0.3929, 0.6137], ["H", "2a", 0.0474, 0.947, 0.8988], ["H", "2a", 0.0415, 0.6462, 0.7017], ["H", "2a", 0.1291, 0.7917, 0.6381], ["H", "2a", 0.224, 0.0465, 0.8405], ["H", "2a", 0.2736, 0.7013, 0.0699], ["H", "2a", 0.1517, 0.4214, 0.2704], ["H", "2a", 0.3057, 0.224, 0.0261], ["H", "2a", 0.4286, 0.0691, 1.0197], ["H", "2a", 0.3326, 1.0028, 0.7034], ["H", "2a", 0.2854, 0.6239, 0.5482], ["H", "2a", 0.2825, 0.5617, 0.3377], ["H", "2a", 0.4628, 0.8031, 0.1184], ["H", "2a", 0.3668, 0.3748, 0.6775], ["H", "2a", 0.3451, 0.3712, 0.3604], ["H", "2a", 0.4454, 0.9391, 0.3921], ["H", "2a", 0.4014, 0.2792, 0.1755], ["H", "2a", 0.5331, 0.0452, 0.7913], ["Cl", "2a", 0.2032, 0.2928, 0.8073], ["Cl", "2a", 0.2618, 0.4658, 0.0287], ["F", "2a", 0.0719, 1.0907, 0.5602], ["F", "2a", 0.3054, 0.9198, 0.5275]], "relaxed_in": "r²SCAN+rVV10", "starting_structure": "a measured one from the Crystallography Open Database"}, "ground_state": {"method": "r²SCAN+rVV10", "program": "dft", "energy_above_hull_meV_per_atom": 206, "band_gap_eV": 5.16, "magnetic_order": "none"}, "notes_on_the_results": {"notes": ["Spin–orbit coupling doesn't change the gap in r²SCAN on this structure, and so is taken not to change HSE06's.", "The remaining notes are on the crystal's structure and ground state.", "The crystal's relaxation moved far from the starting structure.", "Its volume ends 8% smaller than in the measured structure from which it began. The calculation leaves out thermal and zero-point expansion."], "on_the_method": {"known_error": "In our tests on 19 crystals other than halides to which it gave over 6 eV, HSE06 missed the measured gap, mostly an edge of absorption, by 0.65 eV on average, and was usually too narrow."}}, "run_times": {"this_property": ["HSE06 single point with band energies (78 atoms, 8 k-points, bands at 4 k-points): 37 s on 32 vCPUs (AMD EPYC).", "r²SCAN single point, 2 runs (78 atoms): 10 s (12 k-points) and 39 s (60 k-points) on 16 vCPUs (AMD EPYC).", "r²SCAN single point with band energies, 2 runs (78 atoms, 12 k-points): 26 s (bands at 11 k-points) and 77 s (bands at 62 k-points) on 16 vCPUs (AMD EPYC).", "r²SCAN+SOC single point with band energies (78 atoms, 12 k-points, with a search for the band edges over many further k-points): 4.0 min on 16 vCPUs (AMD EPYC).", "Together these used 2.1 vCPU-hours.", "Of these, the runs added for a study of the band edges with spin–orbit coupling (methods run: r²SCAN, r²SCAN+SOC) used 1.7 vCPU-hours.", "A calculation may also rest on runs that weren't added for it."]}}